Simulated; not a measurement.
{"formula": "Y3AlN", "space_group": "Pm-3m", "property": "phonon-limited electrical resistivity", "method": {"name": "Harmonic phonons and their coupling to the electrons by linear response in r²SCAN, without spin–orbit coupling, and then the Boltzmann equation, whose result our own script scales to the converged plasma energy", "program": "dft", "known_error": "In our tests it gave 0.35 to 1.6 times the measured resistivities of 37 compounds, and typically 0.85 times."}, "notes": ["The mesh of phonons stands for a supercell 14 Å wide. The electrons' smearing of 0.4 eV, with which the phonons were calculated, can hide a weak charge-density wave. For the sums over the Fermi surface, the phonons and their coupling were interpolated onto a much denser mesh.", "The wire is a square one along an edge of the cubic cell, whose walls scatter every electron diffusely. Wires in other directions may differ: in our two tests on cubic metals, they gave up to 7% more in NiAl, and about twice as much in ReO₃.", "In our tests on 20 superconductors, λ in r²SCAN was typically 1.5 times the value inferred from experiment."], "caution": "Some of these results are doubtful; see the notes after them.", "structure": {"cell": {"a": 4.769}, "sites": [["Y", "3c", 0, 0.5, 0.5], ["Al", "1a", 0, 0, 0], ["N", "1b", 0.5, 0.5, 0.5]], "relaxed_in": "r²SCAN", "starting_structure": "a calculated one, made by putting other elements into a structure from the Materials Project or the Crystallography Open Database and relaxing it with the learned potential PET-OMat"}, "values": {"resistivity_300K_microohm_cm": 25, "resistivity_rise_300K_percent_per_K": 0.38, "resistivity_77K_microohm_cm": 3.4, "resistivity_of_8nm_wire_along_best_of_three_axes_300K_microohm_cm": 58, "current_weighted_mean_free_path_300K_nm": 9.2, "drude_lifetime_300K_fs": 19, "electronic_thermal_conductivity_by_wiedemann_franz_300K_W_per_m_K": 29, "plasma_energy_eV": 3.2, "root_mean_square_fermi_speed_1e6_m_per_s": 0.47, "states_of_both_spins_at_fermi_level_per_eV_per_atom": 0.4, "electron_phonon_coupling_lambda": 0.22, "transport_electron_phonon_coupling": 0.24, "phonon_energy_below_which_half_of_the_transport_coupling_lies_meV": 19, "phonon_energy_below_which_half_of_the_resistivity_at_77K_lies_meV": 17}, "ground_state": {"method": "r²SCAN", "program": "dft", "energy_above_hull_meV_per_atom": 0, "magnetic_order": "none"}, "notes_on_the_results": {"notes": ["In μΩ cm, the resistivity is 1207 times the transport coupling, λ_tr, over the square of the plasma energy in eV, times 0.92 for how fully 300 K excites the phonons, and times 0.99 for the rest: the current favours the states that scatter least, and the bands change within kT of the Fermi level. The rise with temperature and the value at 77 K are by Ziman's formula, which at 77 K lay 10 to 80% above the full Boltzmann equation in our tests.", "The mean free path isn't scaled to the converged plasma energy, and its convergence with the mesh for the Fermi surface wasn't checked. With an eighth of the points on the mesh for the Fermi surface, the resistivity comes out within 1%, and the wire's differs by under 1%. The full mesh's density of states is within 3% of the converged one. The phonons' own mesh wasn't refined. The phonons were calculated directly at none of the wavevectors that would double the primitive cell, so an instability there could be missed."]}, "run_times": {"this_property": ["r²SCAN single point, 2 runs (5 atoms): 3 s (864 k-points) and 4 s (5×5×5 k-mesh) on 4 vCPUs (Intel Xeon 6975P-C).", "r²SCAN relaxation (5 atoms, 500 k-points, 2 steps): 7 s on 4 vCPUs (Intel Xeon 6975P-C).", "r²SCAN DFPT electron–phonon coupling with its ground state, Boltzmann resistivity and Eliashberg equations (5 atoms, 9×9×9 k-mesh, 3×3×3 q-mesh, 20×20×20 fine k- and q-mesh): 3.7 min on 16 vCPUs (AMD EPYC).", "Together these used 61 vCPU-minutes."]}}